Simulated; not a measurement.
{"material": "amorphous SiO₂/largely crystalline HfO₂ with an oxide layer of Ag, at 10.9×10¹⁴ cations/cm²", "family": "thinner and thicker dipole layers between amorphous silica and largely crystalline hafnia", "design": {"dopant": "Ag", "codopant": null, "share": 50, "cations": 12}, "added_cations_1e14_per_cm2": {"Ag": 10.88}, "method": "Learned potentials made this structure. NEP89 quenched the two films, and PET-MAD relaxed them, and then, with every mass set to 25 u, melted the middle of the stack at 5000 K, held it at 3200 K for 4.5 ps, cooled it to 1400 K in 9 ps and then to 100 K, and relaxed it. r²SCAN at 500 eV (PAW, Γ point, dipole correction) then relaxed it for up to 12 steps, towards 0.12 eV/Å. Atoms tagged 0 stayed where the potentials put them, and those tagged 2 moved as one body. The undoped stacks' and crystalline oxides' values were calculated beforehand in the DFT code, with the same PAW files. A threshold shift is the vacuum step of a blank, which is the same stack with a layer of HfO₂, less this stack's. The blank's layer has as many cations as this one. What HSE06 adds to the blank is taken from a blank with eight. No cell was tested for whether bonds still join the silica to the hafnia.", "check_against_measurements": "At this dose the method failed its check. With La, Al and Y, mean shifts from the blank were 0.37 V off, where predicting no shift gives 0.29, though the three came out in the measured order. From the stack with no layer, which wasn't the check's zero, they were 0.20 V off. The measured values were interpolated or scaled from other doses, and the other elements and quantities are unchecked at this one. No measured shift was compared for Ag.", "limits": "There is no silicon channel, gate metal or fixed charge, and the layer was put at the interface by hand. The potentials have no explicit long-range electrostatics. PET-MAD's energies favour large dipoles more than r²SCAN's do, so it probably exaggerates differences between layers. The slab's free faces can set its gap. The melt's height is fixed by an assumed volume for each oxide, which the added thickness mostly repeats.", "note": "This is one small glass. Its step scatters from glass to glass by 0.6 to 1.2 V, depending on the layer, so only the mean of many is a prediction. A state's shares are as the DFT code divides it among the atoms, and another division would give other shares.", "zero_of_the_shifts": "The blank only adds HfO₂ to HfO₂, which should shift nothing, yet its vacuum step lies 0.41 ± 0.05 V from that of the stack with no layer, for an unknown cause. So the zero of these shifts is unsure by about that much, and those from the blank were mostly more negative than the measured ones.", "threshold_shift_of_all_cells_V": {"mean": -1.134, "standard_error": 0.082, "cells": 111, "mean_from_the_stack_with_no_layer": -0.73}, "r2SCAN": {"vacuum_step_hafnia_less_silica_eV": -0.239, "slab_gap_eV": 1.439, "highest_filled_state_shares": {"O": 0.44, "Si": 0.0, "Hf": 0.02, "Ag": 0.54}, "lowest_empty_state_shares": {"O": 0.39, "Si": 0.01, "Hf": 0.03, "Ag": 0.58}, "threshold_shift_V": -1.806, "largest_force_left_eV_per_angstrom": 0.065, "dopants": {"Ag": {"effective_coordination_number": 2.38, "oxygen_bond_angstrom": 2.212, "share_of_its_oxygens_on_Si": 0.13, "share_of_its_oxygens_on_Hf": 0.8}}, "Si_O_Si_bridges": 47, "oxygens_on_one_Si": 2, "O_O_bonds": 0}, "structure_from_the_learned_potentials": {"cell_angstrom": [10.5, 10.5, 29.0], "elements": "O O O O Si O O Si O O O Si O O Si O O Si O O O O O O O O O O Si O Si O Si O O Si O Si O O O O Si O Si O O Si O O Si Si Si O O Si O O O O O Si Si O Si Si O Si Si Si O O O O O O O O O O Hf Hf Hf Hf Hf O Hf O O Hf Hf O O O O O O O O Hf O O O Hf Hf O Hf O O Hf Hf O Hf O O Hf O O O O O O Hf O O Hf Hf Hf O O Hf Hf Hf O Hf O O O O O O O O O O Ag O Ag Ag O Ag Ag Ag O Ag Ag Ag Ag O O Ag Ag", "tags": "010000101011000010001100101101100111011101101010101010001111111000110110212121212221211122121222221122121221111222212111122112112111222211111221111111111111111111", "positions_angstrom": [[1.927, 1.31, 7.402], [8.224, 9.073, 12.308], [3.949, 4.829, 5.631], [0.362, 1.265, 5.281], [1.901, 1.433, 5.769], [4.692, 8.739, 5.147], [6.686, 6.318, 12.116], [2.369, 4.428, 5.761], [1.345, 1.486, 11.798], [0.579, 6.617, 7.205], [0.512, 6.642, 11.545], [5.206, 5.76, 12.619], [9.398, 4.539, 6.982], [5.057, 4.369, 7.831], [8.849, 8.543, 5.826], [2.846, 0.21, 5.255], [0.735, 9.287, 11.805], [0.757, 1.27, 8.518], [10.086, 7.746, 5.105], [2.122, 8.178, 5.626], [9.414, 0.686, 11.346], [8.817, 5.183, 11.268], [7.41, 8.107, 5.194], [7.438, 3.297, 8.207], [5.417, 2.844, 9.925], [5.612, 6.641, 6.44], [4.861, 7.939, 9.348], [2.467, 8.009, 10.333], [5.364, 5.053, 6.4], [0.6, 4.027, 11.638], [4.487, 2.986, 11.241], [6.166, 9.104, 7.265], [8.04, 3.655, 6.73], [2.977, 3.387, 10.834], [0.093, 5.206, 9.315], [8.896, 8.269, 9.01], [9.86, 1.13, 7.714], [0.478, 0.265, 11.178], [4.431, 1.423, 11.714], [0.833, 2.6, 9.454], [2.357, 2.89, 5.207], [8.266, 9.644, 9.594], [7.51, 5.986, 10.755], [6.804, 4.389, 5.919], [1.465, 2.869, 10.93], [1.598, 4.3, 7.216], [4.533, 9.284, 11.566], [5.981, 8.136, 5.957], [6.737, 0.426, 11.311], [1.528, 5.65, 5.006], [5.177, 0.174, 10.97], [9.491, 1.085, 6.127], [6.123, 3.885, 8.94], [8.904, 10.156, 5.675], [3.611, 9.394, 7.453], [0.962, 7.053, 5.687], [5.027, 4.138, 12.263], [10.425, 8.126, 9.52], [8.011, 7.141, 9.755], [0.913, 0.091, 9.612], [6.513, 5.132, 9.855], [8.14, 10.16, 11.134], [4.028, 7.941, 10.756], [8.875, 8.168, 7.4], [4.966, 9.235, 8.344], [0.256, 5.11, 7.72], [4.184, 6.619, 11.663], [10.383, 5.271, 10.916], [3.306, 9.262, 5.853], [0.928, 8.017, 10.774], [5.056, 0.026, 9.341], [8.444, 2.309, 5.906], [2.527, 6.582, 23.932], [2.54, 9.558, 16.252], [2.522, 1.332, 23.935], [0.914, 0.175, 18.286], [6.024, 9.022, 23.991], [6.402, 0.294, 15.399], [4.272, 1.372, 21.981], [8.557, 2.496, 18.072], [9.525, 5.21, 22.46], [4.275, 2.625, 23.565], [0.776, 7.874, 23.562], [7.479, 1.541, 16.525], [7.773, 7.875, 23.562], [6.0, 7.965, 20.169], [0.76, 6.941, 19.76], [3.887, 3.045, 18.869], [7.774, 1.374, 21.98], [0.775, 2.624, 23.563], [9.613, 4.074, 18.907], [2.525, 9.022, 23.994], [4.359, 8.116, 18.092], [0.776, 4.096, 22.174], [0.771, 1.373, 21.979], [2.525, 3.773, 23.992], [9.523, 6.579, 23.933], [7.772, 6.624, 21.978], [4.998, 5.988, 14.185], [0.641, 1.318, 19.883], [6.023, 6.581, 23.932], [9.525, 3.77, 23.986], [9.483, 0.162, 20.312], [2.527, 10.46, 22.466], [7.921, 1.436, 19.828], [6.024, 1.332, 23.935], [6.024, 5.211, 22.462], [2.332, 4.041, 16.329], [9.497, 2.707, 20.357], [7.76, 6.755, 19.799], [4.437, 1.431, 19.88], [7.774, 9.347, 22.175], [6.025, 10.461, 22.465], [9.525, 9.019, 23.986], [6.025, 3.772, 23.989], [5.885, 4.161, 18.523], [4.272, 6.622, 21.976], [1.007, 2.968, 18.779], [7.781, 5.112, 18.448], [7.39, 0.253, 18.094], [4.3, 5.481, 18.161], [4.274, 4.095, 22.175], [4.274, 7.873, 23.562], [2.556, 0.509, 20.282], [2.587, 8.098, 20.036], [7.775, 2.625, 23.563], [5.982, 9.285, 18.668], [4.23, 6.825, 19.82], [4.275, 9.345, 22.176], [6.228, 2.639, 19.784], [2.452, 4.374, 18.315], [2.539, 9.426, 18.334], [9.526, 10.46, 22.463], [0.778, 9.347, 22.176], [2.525, 5.21, 22.462], [7.774, 4.097, 22.174], [4.373, 0.14, 18.371], [9.645, 6.3, 14.954], [6.104, 0.15, 20.329], [9.459, 7.837, 19.756], [0.598, 5.427, 18.343], [9.525, 1.328, 23.935], [0.774, 6.621, 21.978], [2.542, 5.474, 20.194], [7.3, 7.867, 18.004], [8.925, 10.428, 14.016], [9.488, 5.437, 20.388], [6.75, 8.724, 14.675], [9.493, 9.337, 17.951], [1.187, 7.948, 18.03], [0.49, 7.759, 16.002], [0.501, 2.625, 16.2], [0.669, 10.496, 15.74], [6.213, 3.124, 16.767], [0.838, 5.157, 15.368], [4.712, 7.179, 16.038], [4.53, 4.144, 15.523], [4.417, 10.184, 15.622], [9.288, 1.345, 15.596], [5.921, 5.422, 20.269], [9.071, 7.58, 13.473], [8.313, 7.041, 16.398]]}, "structure_after_r2SCAN": {"cell_angstrom": [10.5, 10.5, 29.0], "elements": "O O O O Si O O Si O O O Si O O Si O O Si O O O O O O O O O O Si O Si O Si O O Si O Si O O O O Si O Si O O Si O O Si Si Si O O Si O O O O O Si Si O Si Si O Si Si Si O O O O O O O O O O Hf Hf Hf Hf Hf O Hf O O Hf Hf O O O O O O O O Hf O O O Hf Hf O Hf O O Hf Hf O Hf O O Hf O O O O O O Hf O O Hf Hf Hf O O Hf Hf Hf O Hf O O O O O O O O O O Ag O Ag Ag O Ag Ag Ag O Ag Ag Ag Ag O O Ag Ag", "tags": "010000101011000010001100101101100111011101101010101010001111111000110110212121212221211122121222221122121221111222212111122112112111222211111221111111111111111111", "positions_angstrom": [[1.927, 1.31, 7.402], [8.364, 8.788, 12.103], [3.949, 4.829, 5.631], [0.362, 1.265, 5.281], [1.901, 1.433, 5.769], [4.692, 8.739, 5.147], [6.674, 6.267, 12.073], [2.369, 4.428, 5.761], [1.318, 1.449, 11.8], [0.579, 6.617, 7.205], [0.542, 6.604, 11.525], [5.199, 5.643, 12.505], [9.398, 4.539, 6.982], [5.057, 4.369, 7.831], [8.849, 8.543, 5.826], [2.846, 0.21, 5.255], [0.809, 9.252, 11.781], [0.757, 1.27, 8.518], [10.086, 7.746, 5.105], [2.122, 8.178, 5.626], [9.407, 0.576, 11.327], [8.83, 5.151, 11.237], [7.41, 8.107, 5.194], [7.438, 3.297, 8.207], [5.4, 2.747, 9.848], [5.612, 6.641, 6.44], [4.858, 7.899, 9.288], [2.461, 7.931, 10.261], [5.364, 5.053, 6.4], [0.626, 4.004, 11.633], [4.499, 2.871, 11.184], [6.166, 9.104, 7.265], [8.04, 3.655, 6.73], [2.986, 3.285, 10.811], [0.113, 5.188, 9.309], [8.879, 8.238, 9.004], [9.86, 1.13, 7.714], [0.481, 0.215, 11.166], [4.459, 1.329, 11.701], [0.816, 2.59, 9.457], [2.357, 2.89, 5.207], [8.212, 9.608, 9.54], [7.517, 5.943, 10.723], [6.804, 4.389, 5.919], [1.462, 2.822, 10.935], [1.598, 4.3, 7.216], [4.508, 9.162, 11.544], [5.981, 8.136, 5.957], [6.747, 0.238, 11.408], [1.528, 5.65, 5.006], [5.195, 0.051, 11.009], [9.491, 1.085, 6.127], [6.109, 3.843, 8.932], [8.904, 10.156, 5.675], [3.611, 9.394, 7.453], [0.962, 7.053, 5.687], [5.079, 4.022, 12.166], [10.403, 8.116, 9.53], [7.999, 7.062, 9.674], [0.927, 0.081, 9.595], [6.504, 5.059, 9.872], [8.16, 10.024, 11.116], [4.018, 7.844, 10.69], [8.875, 8.168, 7.4], [4.966, 9.235, 8.344], [0.256, 5.11, 7.72], [4.182, 6.484, 11.531], [10.4, 5.242, 10.91], [3.306, 9.262, 5.853], [0.938, 7.98, 10.756], [5.085, -0.017, 9.372], [8.444, 2.309, 5.906], [2.538, 6.052, 23.614], [2.608, 9.108, 16.013], [2.534, 0.803, 23.616], [0.879, -0.37, 17.989], [6.036, 8.492, 23.672], [6.432, -0.082, 15.04], [4.283, 0.842, 21.662], [8.55, 2.0, 17.797], [9.537, 4.681, 22.142], [4.286, 2.096, 23.246], [0.787, 7.344, 23.244], [7.495, 1.12, 16.225], [7.785, 7.345, 23.244], [6.023, 7.448, 19.871], [0.778, 6.415, 19.436], [3.897, 2.544, 18.564], [7.785, 0.845, 21.661], [0.786, 2.094, 23.245], [9.631, 3.558, 18.605], [2.537, 8.493, 23.676], [4.343, 7.639, 17.861], [0.788, 3.566, 21.856], [0.782, 0.844, 21.66], [2.537, 3.244, 23.674], [9.535, 6.049, 23.614], [7.784, 6.095, 21.659], [4.946, 5.798, 14.056], [0.635, 0.806, 19.566], [6.034, 6.051, 23.614], [9.536, 3.24, 23.667], [9.478, -0.356, 19.989], [2.539, 9.931, 22.147], [7.926, 0.918, 19.522], [6.036, 0.802, 23.616], [6.036, 4.681, 22.143], [2.376, 3.561, 15.99], [9.508, 2.191, 20.056], [7.784, 6.245, 19.489], [4.459, 0.936, 19.57], [7.786, 8.818, 21.856], [6.036, 9.931, 22.146], [9.537, 8.489, 23.667], [6.037, 3.243, 23.671], [5.881, 3.669, 18.246], [4.284, 6.092, 21.657], [1.031, 2.454, 18.475], [7.791, 4.608, 18.157], [7.383, -0.242, 17.754], [4.305, 4.987, 17.854], [4.286, 3.566, 21.857], [4.286, 7.343, 23.244], [2.564, -0.022, 19.936], [2.592, 7.592, 19.793], [7.787, 2.096, 23.245], [5.996, 8.783, 18.374], [4.235, 6.317, 19.534], [4.286, 8.816, 21.857], [6.229, 2.121, 19.472], [2.462, 3.868, 17.995], [2.559, 8.951, 18.12], [9.538, 9.931, 22.144], [0.79, 8.817, 21.858], [2.537, 4.681, 22.144], [7.786, 3.567, 21.855], [4.404, -0.347, 18.063], [9.685, 5.83, 14.653], [6.122, -0.365, 20.014], [9.48, 7.32, 19.39], [0.602, 4.906, 18.0], [9.537, 0.799, 23.617], [0.785, 6.092, 21.66], [2.541, 4.952, 19.868], [7.285, 7.342, 17.694], [8.915, 9.972, 13.952], [9.517, 4.927, 20.07], [6.71, 8.242, 14.647], [9.466, 8.846, 17.561], [1.3, 7.404, 17.727], [0.556, 7.32, 15.716], [0.592, 2.224, 15.767], [0.728, 10.053, 15.505], [6.24, 2.698, 16.463], [0.966, 4.769, 14.976], [4.504, 6.866, 15.829], [4.602, 3.755, 15.256], [4.445, 9.819, 15.35], [9.324, 1.023, 15.338], [5.924, 4.905, 19.963], [9.058, 7.285, 13.377], [8.371, 6.531, 16.13]]}, "run_times": ["melt and quench of 2 cells with the learned potential PET-MAD, 64 runs (162 atoms): 2,714 to 6,648 s each on 4 vCPUs (AMD EPYC, Intel Xeon).", "r²SCAN relaxation, 126 runs (162 atoms): 126 to 1,139 s each on 16 vCPUs (AMD EPYC, Intel Xeon).", "HSE06 single point, 3 runs (162 atoms): 479 to 527 s each on 16 vCPUs (AMD EPYC)."]}